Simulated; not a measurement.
{"formula": "La2NiPtO6", "space_group": "C2/m", "property": "band gap", "method": {"name": "HSE06, without phonons or spin–orbit coupling, but for the values that name the coupling", "program": "dft", "known_error": "In our tests on 44 magnetic insulators of 3d metals, HSE06 missed the measured gap, mostly an edge of absorption, by 0.7 eV on average, and was usually too wide."}, "notes": ["Whether the gap is direct is judged in the zone of the magnetic cell, which is twice as large as the crystal's primitive cell and folds its bands.", "Excitations within a partly filled d shell can absorb light far below this gap.", "That is with the moments along c, and is only an estimate, since a magnet's band edges may be other states in the two methods.", "The remaining notes are on the crystal's structure and ground state.", "r²SCAN+U can choose the wrong magnetic order, or give one to a crystal that really has none."], "values": {"band_gap_eV": 3.47, "gap_type": "indirect", "least_direct_gap_eV": 3.55, "band_gap_with_spin_orbit_eV": 3.46, "sizes_of_the_largest_moments_within_atomic_spheres_μB": {"Ni": 1.68}}, "structure": {"cell": {"a": 9.738, "b": 5.524, "c": 5.674, "beta": 125.54}, "sites": [["La", "4i", 0.2502, 0, 0.7606], ["Ni", "2a", 0, 0, 0], ["Pt", "2d", 0, 0.5, 0.5], ["O", "4i", 0.2525, 0, 0.3444], ["O", "8j", 0.0545, 0.2513, 0.803]], "relaxed_in": "r²SCAN+U (U = 2.4 eV on Ni)", "starting_structure": "a calculated one from the Open Quantum Materials Database"}, "ground_state": {"method": "r²SCAN+U", "program": "dft", "energy_above_hull_meV_per_atom": 12, "band_gap_eV": 2.2, "band_gap_with_spin_orbit_eV": 2.19, "magnetic_order": "antiferromagnetic"}, "notes_on_the_results": {"notes": ["The gap with spin–orbit coupling is HSE06's, less the 0.01 eV that the coupling takes from the gap in r²SCAN+U on this structure.", "The remaining notes are on the crystal's structure and ground state.", "The crystal lies 12 meV per atom above another structure of this formula, one built by analogy with a form of Pr₂NiPtO₆, in space group P2_1/c."]}, "run_times": {"this_property": ["HSE06 single point with band energies (20 atoms, 30 k-points, bands at 7 k-points, spin-polarised): 48 s on 16 vCPUs (AMD EPYC)."]}}